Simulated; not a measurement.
{"material": "amorphous SiO₂/largely crystalline HfO₂ with an oxide layer of 75% Al and 25% Nb", "family": "dipole layers between amorphous silica and largely crystalline hafnia", "design": {"dopant": "Nb", "codopant": "Al", "share": 75}, "added_cations_1e14_per_cm2": {"Al": 5.44, "Nb": 1.81}, "method": "Learned potentials made this structure. NEP89 quenched the two films, and PET-MAD relaxed them, and then, with every mass set to 25 u, melted the middle of the stack at 5000 K, held it at 3200 K for 4.5 ps, cooled it to 1400 K in 9 ps and then to 100 K, and relaxed it. r²SCAN at 500 eV (PAW, Γ point, dipole correction) then relaxed it for up to 12 steps, towards 0.12 eV/Å. Atoms tagged 0 stayed where the potentials put them, and those tagged 2 moved as one body. The undoped stacks' and crystalline oxides' values were calculated beforehand in the DFT code, with the same PAW files. A threshold shift is the vacuum step of a blank, which is the same stack with a layer of HfO₂, less this stack's.", "check_against_measurements": "This method missed its check: for six elements, differences between mean shifts were 0.32 V off, where 0.25 was allowed and predicting no change gives 0.44. That supports a large change's direction, and not its size. The other quantities are unchecked. Measured with Al alone, in other stacks: +40 mV for each 10¹⁴/cm² (Suarez-Segovia et al., IEEE Electron Device Letters), and +0.12 V for 0.56 nm of its oxide (Zheng et al., IEEE Transactions on Electron Devices, 2022). No measured shift was compared for Nb.", "limits": "There is no silicon channel, gate metal or fixed charge, and the layer was put at the interface by hand. The potentials have no explicit long-range electrostatics. PET-MAD's energies favour large dipoles more than r²SCAN's do, so it probably exaggerates differences between layers. The slab's free faces can set its gap. The melt's height is fixed by an assumed volume for each oxide, which the added thickness mostly repeats.", "note": "This is one small glass. Its step scatters from glass to glass by 0.6 to 1.2 V, depending on the layer, so only the mean of many is a prediction. A state's shares are as the DFT code divides it among the atoms, and another division would give other shares.", "zero_of_the_shifts": "The blank only adds HfO₂ to HfO₂, which should shift nothing, yet its vacuum step lies 0.26 ± 0.05 V from that of the stack with no layer, for an unknown cause. So the zero of these shifts is unsure by about that much, and those from the blank were mostly more negative than the measured ones.", "threshold_shift_of_all_cells_V": {"mean": 0.291, "standard_error": 0.074, "cells": 128, "mean_from_the_stack_with_no_layer": 0.556}, "r2SCAN": {"vacuum_step_hafnia_less_silica_eV": -2.146, "slab_gap_eV": 2.837, "highest_filled_state_shares": {"O": 0.96, "Si": 0.03, "Hf": 0.01, "Al": 0.01, "Nb": 0.0}, "lowest_empty_state_shares": {"O": 0.32, "Si": 0.01, "Hf": 0.04, "Al": 0.0, "Nb": 0.63}, "threshold_shift_V": 0.466, "largest_force_left_eV_per_angstrom": 0.113, "dopants": {"Al": {"effective_coordination_number": 4.06, "oxygen_bond_angstrom": 1.785, "share_of_its_oxygens_on_Si": 0.3, "share_of_its_oxygens_on_Hf": 0.7}, "Nb": {"effective_coordination_number": 4.3, "oxygen_bond_angstrom": 1.878, "share_of_its_oxygens_on_Si": 0.44, "share_of_its_oxygens_on_Hf": 0.44}}, "Si_O_Si_bridges": 41, "oxygens_on_one_Si": 14, "O_O_bonds": 0}, "structure_from_the_learned_potentials": {"cell_angstrom": [10.5, 10.5, 29.0], "elements": "O O Si O O Si O Si Si O O O Si O O O O O O O O O O Si O O O O O Si Si O Si Si O O O O Si O O O O Si Si O Si Si Si O O Si Si O Si O O O Si O O O Si O Si O O Si O O O Si O O Hf O O O Hf O Hf O O O O O O Hf O O Hf O O O O O Hf O Hf O Hf O Hf O Hf Hf O Hf Hf Hf O Hf O O Hf O O Hf O Hf O Hf O O O O O O O O Hf Hf O Hf O O O O Hf O Hf O O O Al O O O Al O O Nb O Al O Al O O O Al Al O O Nb O O", "tags": "1011100100000111101111000110011001011110001000101000001011010010000110101212212112111221121111211222112222122221212121221122122111121112222112121111111111111111111111", "positions_angstrom": [[5.862, 5.706, 17.805], [4.267, 9.809, 8.82], [2.621, 1.482, 14.99], [2.741, 0.943, 19.562], [1.13, 2.782, 11.73], [1.011, 0.326, 6.772], [6.202, 9.382, 6.899], [8.196, 0.353, 12.071], [4.406, 6.244, 7.241], [1.91, 1.123, 5.671], [3.037, 5.492, 7.632], [6.726, 3.792, 5.211], [10.164, 8.204, 6.66], [1.201, 6.676, 9.929], [9.778, 0.842, 12.226], [1.678, 7.656, 12.35], [8.859, 3.534, 11.451], [7.624, 4.59, 7.63], [2.42, 9.02, 10.32], [6.32, 1.822, 15.42], [3.95, 1.303, 14.012], [2.684, 1.244, 10.112], [8.337, 10.475, 7.89], [10.288, 6.881, 9.201], [7.386, 8.302, 8.938], [1.788, 3.735, 9.322], [8.239, 9.527, 11.13], [5.408, 3.419, 7.493], [9.9, 5.67, 8.195], [2.243, 7.503, 10.858], [5.038, 0.911, 15.17], [10.489, 1.35, 7.478], [3.357, 1.663, 6.198], [2.24, 2.789, 10.587], [8.288, 2.269, 6.558], [2.596, 5.299, 13.062], [3.533, 3.664, 11.153], [4.12, 7.845, 16.672], [7.912, 8.141, 10.431], [9.252, 4.658, 5.708], [2.946, 2.609, 7.478], [0.332, 9.541, 6.046], [5.35, 9.833, 15.173], [2.288, 4.052, 7.807], [7.985, 3.82, 6.239], [8.599, 2.178, 9.194], [7.831, 2.783, 10.49], [4.647, 9.438, 7.278], [2.793, 10.287, 9.367], [0.233, 6.815, 6.024], [1.908, 10.267, 7.996], [6.268, 4.406, 8.482], [8.918, 1.454, 7.796], [4.84, 5.424, 5.875], [1.642, 6.552, 13.55], [10.433, 8.205, 8.274], [3.547, 6.479, 10.943], [6.62, 3.766, 9.928], [7.622, 9.087, 7.553], [9.162, 7.117, 10.364], [4.16, 0.255, 6.425], [5.475, 5.844, 8.45], [3.662, 5.102, 11.868], [4.175, 7.852, 7.031], [10.364, 5.351, 6.663], [8.543, 8.26, 6.5], [1.026, 4.237, 6.806], [5.183, 8.293, 15.499], [7.83, 6.642, 13.755], [4.233, 2.712, 5.281], [7.273, 1.473, 11.312], [5.255, 3.833, 5.896], [9.111, 7.015, 16.165], [6.696, 0.764, 23.728], [6.775, 2.569, 19.473], [6.7, 4.264, 23.738], [1.445, 0.762, 23.729], [5.591, 0.776, 20.097], [2.741, 9.505, 23.36], [2.33, 3.056, 17.848], [6.895, 5.898, 19.665], [9.466, 2.512, 21.969], [9.088, 0.879, 16.269], [2.666, 5.254, 16.812], [10.333, 2.22, 18.463], [9.138, 7.764, 23.781], [6.744, 6.011, 21.777], [3.972, 4.384, 18.353], [5.082, 2.563, 18.285], [6.741, 9.514, 21.771], [1.673, 5.954, 19.726], [3.279, 9.232, 18.938], [8.026, 4.171, 19.952], [5.635, 7.686, 20.023], [6.746, 2.521, 21.775], [0.559, 7.767, 20.097], [8.168, 2.66, 15.666], [1.493, 6.008, 21.777], [2.743, 2.508, 23.362], [6.697, 7.765, 23.73], [6.973, 9.509, 19.658], [5.517, 4.381, 20.04], [7.993, 9.511, 23.355], [4.213, 9.507, 21.969], [0.079, 0.762, 22.255], [7.994, 2.51, 23.359], [2.199, 2.997, 15.131], [7.994, 6.011, 23.362], [2.742, 6.006, 23.364], [0.078, 7.761, 22.256], [3.886, 7.758, 23.787], [4.295, 0.593, 18.428], [3.891, 4.257, 23.789], [7.858, 3.0, 17.71], [5.327, 7.759, 22.259], [10.281, 9.708, 18.234], [4.216, 6.009, 21.976], [9.848, 0.242, 14.384], [1.445, 7.758, 23.732], [0.082, 4.262, 22.259], [2.812, 4.224, 19.953], [1.392, 9.614, 19.58], [9.138, 0.759, 23.78], [9.465, 9.512, 21.963], [0.267, 5.783, 18.334], [3.886, 0.753, 23.782], [1.496, 2.518, 21.775], [7.971, 0.708, 19.1], [10.215, 3.94, 16.505], [0.371, 0.722, 20.258], [9.923, 7.608, 17.989], [5.332, 4.261, 22.263], [0.298, 4.218, 20.161], [1.479, 2.491, 19.658], [9.904, 8.836, 14.313], [4.218, 2.511, 21.975], [1.492, 9.509, 21.773], [9.141, 4.259, 23.782], [5.327, 0.759, 22.257], [8.221, 8.026, 19.267], [9.538, 4.098, 18.445], [1.449, 4.261, 23.737], [5.625, 9.48, 18.162], [9.466, 6.011, 21.973], [10.036, 2.64, 12.396], [5.041, 7.557, 14.028], [6.663, 7.49, 11.285], [7.865, 0.072, 13.605], [9.429, 0.756, 18.039], [7.285, 4.583, 15.435], [6.576, 7.705, 16.056], [6.234, 6.677, 12.878], [5.227, 5.162, 12.468], [4.457, 7.975, 18.578], [3.76, 0.984, 16.349], [9.465, 7.189, 14.399], [1.372, 7.87, 17.547], [3.48, 6.474, 18.941], [0.129, 6.069, 13.807], [1.513, 3.87, 16.442], [2.493, 7.013, 16.516], [1.358, 0.538, 14.774], [9.432, 2.52, 14.11], [7.339, 6.045, 16.489], [8.326, 5.847, 18.131], [2.236, 7.243, 14.854]]}, "structure_after_r2SCAN": {"cell_angstrom": [10.5, 10.5, 29.0], "elements": "O O Si O O Si O Si Si O O O Si O O O O O O O O O O Si O O O O O Si Si O Si Si O O O O Si O O O O Si Si O Si Si Si O O Si Si O Si O O O Si O O O Si O Si O O Si O O O Si O O Hf O O O Hf O Hf O O O O O O Hf O O Hf O O O O O Hf O Hf O Hf O Hf O Hf Hf O Hf Hf Hf O Hf O O Hf O O Hf O Hf O Hf O O O O O O O O Hf Hf O Hf O O O O Hf O Hf O O O Al O O O Al O O Nb O Al O Al O O O Al Al O O Nb O O", "tags": "1011100100000111101111000110011001011110001000101000001011010010000110101212212112111221121111211222112222122221212121221122122111121112222112121111111111111111111111", "positions_angstrom": [[5.81, 5.554, 17.688], [4.267, 9.809, 8.82], [2.588, 1.365, 14.904], [2.643, 0.77, 19.342], [1.095, 2.731, 11.694], [1.011, 0.326, 6.772], [6.202, 9.382, 6.899], [8.136, 0.327, 12.044], [4.406, 6.244, 7.241], [1.91, 1.123, 5.671], [3.037, 5.492, 7.632], [6.726, 3.792, 5.211], [10.164, 8.204, 6.66], [1.206, 6.664, 9.92], [9.729, 0.788, 12.163], [1.642, 7.628, 12.347], [8.809, 3.495, 11.466], [7.624, 4.59, 7.63], [2.431, 9.0, 10.326], [6.265, 1.759, 15.359], [3.921, 1.197, 13.926], [2.679, 1.223, 10.106], [8.337, 10.475, 7.89], [10.288, 6.881, 9.201], [7.386, 8.302, 8.938], [1.784, 3.728, 9.318], [8.163, 9.453, 11.182], [5.408, 3.419, 7.493], [9.9, 5.67, 8.195], [2.236, 7.485, 10.862], [5.004, 0.834, 15.094], [10.489, 1.35, 7.478], [3.357, 1.663, 6.198], [2.22, 2.76, 10.568], [8.288, 2.269, 6.558], [2.535, 5.262, 13.064], [3.5, 3.628, 11.163], [4.056, 7.728, 16.59], [7.888, 8.09, 10.426], [9.252, 4.658, 5.708], [2.946, 2.609, 7.478], [0.332, 9.541, 6.046], [5.335, 9.759, 15.164], [2.288, 4.052, 7.807], [7.985, 3.82, 6.239], [8.599, 2.178, 9.194], [7.798, 2.76, 10.476], [4.647, 9.438, 7.278], [2.791, 10.268, 9.365], [0.233, 6.815, 6.024], [1.908, 10.267, 7.996], [6.268, 4.406, 8.482], [8.918, 1.454, 7.796], [4.84, 5.424, 5.875], [1.542, 6.494, 13.515], [10.433, 8.205, 8.274], [3.542, 6.456, 10.986], [6.6, 3.758, 9.926], [7.622, 9.087, 7.553], [9.163, 7.1, 10.364], [4.16, 0.255, 6.425], [5.475, 5.844, 8.45], [3.614, 5.059, 11.884], [4.175, 7.852, 7.031], [10.364, 5.351, 6.663], [8.543, 8.26, 6.5], [1.026, 4.237, 6.806], [5.128, 8.214, 15.44], [7.716, 6.545, 13.757], [4.233, 2.712, 5.281], [7.225, 1.431, 11.256], [5.255, 3.833, 5.896], [9.076, 6.902, 16.087], [6.662, 0.588, 23.614], [6.729, 2.405, 19.355], [6.665, 4.088, 23.624], [1.41, 0.586, 23.614], [5.534, 0.603, 19.989], [2.706, 9.328, 23.245], [2.219, 2.927, 17.733], [6.818, 5.704, 19.557], [9.432, 2.336, 21.855], [9.059, 0.766, 16.183], [2.594, 5.125, 16.718], [10.24, 2.077, 18.389], [9.103, 7.588, 23.666], [6.71, 5.834, 21.662], [3.905, 4.207, 18.241], [5.02, 2.396, 18.191], [6.706, 9.338, 21.657], [1.624, 5.813, 19.591], [3.31, 9.06, 18.951], [7.972, 4.011, 19.864], [5.615, 7.514, 19.916], [6.711, 2.344, 21.66], [0.466, 7.594, 20.018], [8.156, 2.555, 15.577], [1.458, 5.832, 21.662], [2.708, 2.332, 23.248], [6.662, 7.589, 23.616], [6.925, 9.357, 19.554], [5.461, 4.204, 19.926], [7.958, 9.334, 23.241], [4.178, 9.33, 21.855], [0.044, 0.586, 22.141], [7.959, 2.334, 23.245], [2.137, 2.875, 15.026], [7.959, 5.835, 23.247], [2.707, 5.83, 23.25], [0.044, 7.585, 22.141], [3.852, 7.582, 23.672], [4.262, 0.409, 18.326], [3.856, 4.08, 23.674], [7.788, 2.861, 17.625], [5.293, 7.582, 22.144], [10.228, 9.551, 18.077], [4.181, 5.832, 21.862], [9.824, 0.148, 14.314], [1.41, 7.582, 23.617], [0.047, 4.085, 22.145], [2.754, 4.063, 19.834], [1.365, 9.416, 19.429], [9.103, 0.582, 23.666], [9.43, 9.336, 21.849], [0.219, 5.631, 18.184], [3.851, 0.577, 23.668], [1.461, 2.342, 21.661], [7.913, 0.551, 18.99], [10.122, 3.779, 16.402], [0.322, 0.52, 20.134], [9.848, 7.47, 17.937], [5.298, 4.084, 22.148], [0.248, 4.08, 20.042], [1.405, 2.322, 19.538], [9.788, 8.745, 14.204], [4.183, 2.334, 21.861], [1.457, 9.333, 21.658], [9.106, 4.083, 23.668], [5.292, 0.582, 22.142], [8.211, 7.925, 19.17], [9.474, 3.964, 18.353], [1.414, 4.085, 23.623], [5.601, 9.305, 18.049], [9.431, 5.835, 21.858], [10.01, 2.587, 12.358], [4.95, 7.538, 13.943], [6.638, 7.369, 11.225], [7.811, 0.105, 13.591], [9.376, 0.602, 17.947], [7.25, 4.456, 15.357], [6.508, 7.59, 15.988], [6.149, 6.613, 12.827], [5.169, 5.07, 12.514], [4.442, 7.801, 18.49], [3.706, 0.884, 16.261], [9.38, 7.097, 14.317], [1.398, 7.751, 17.667], [3.463, 6.303, 18.845], [0.022, 5.981, 13.674], [1.43, 3.747, 16.33], [2.431, 6.898, 16.51], [1.34, 0.396, 14.698], [9.439, 2.436, 14.057], [7.295, 5.932, 16.383], [8.265, 5.726, 18.05], [2.023, 7.157, 14.882]]}, "run_times": ["melt and quench of 2 cells with the learned potential PET-MAD, 64 runs (166 atoms): 2,433 to 7,485 s each on 4 vCPUs (AMD EPYC, Intel Xeon).", "r²SCAN relaxation, 128 runs (166 atoms): 93 to 1,123 s each on 16 vCPUs (AMD EPYC, Intel Xeon).", "HSE06 single point, 4 runs (166 atoms): 483 to 681 s each on 16 vCPUs (AMD EPYC)."]}